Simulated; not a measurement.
{"material": "amorphous SiO₂/largely crystalline HfO₂ with an oxide layer of 50% Ba and 50% Nd", "family": "dipole layers between amorphous silica and largely crystalline hafnia", "design": {"dopant": "Ba", "codopant": "Nd", "share": 50}, "added_cations_1e14_per_cm2": {"Ba": 3.63, "Nd": 3.63}, "method": "Learned potentials made this structure. NEP89 quenched the two films, and PET-MAD relaxed them, and then, with every mass set to 25 u, melted the middle of the stack at 5000 K, held it at 3200 K for 4.5 ps, cooled it to 1400 K in 9 ps and then to 100 K, and relaxed it. r²SCAN in our DFT code at 500 eV (PAW, Γ point, dipole correction) then relaxed it for up to 12 steps, towards 0.12 eV/Å. Atoms tagged 0 stayed where the potentials put them, and those tagged 2 moved as one body. The undoped stacks' and crystalline oxides' values were calculated beforehand in our DFT code, with the same PAW files. A threshold shift is the vacuum step of a blank, which is the same stack with a layer of HfO₂, less this stack's. The learned potential is poor for open 4f shells, so it melted La in place of Nd, and only the DFT relaxation tells the two apart. There Nd is trivalent, with its 4f electrons held in the core, so their levels are left out of the gap.", "check_against_measurements": "This method missed its check: for six elements, differences between mean shifts were 0.32 V off, where 0.25 was allowed and predicting no change gives 0.44. That supports a large change's direction, and not its size. The other quantities are unchecked. No measured shift was compared for Ba. No measured shift was compared for Nd.", "limits": "There is no silicon channel, gate metal or fixed charge, and the layer was put at the interface by hand. The potentials have no explicit long-range electrostatics. PET-MAD's energies favour large dipoles more than r²SCAN's do, so it probably exaggerates differences between layers. The slab's free faces can set its gap. The melt's height is fixed by an assumed volume for each oxide, which the added thickness mostly repeats.", "note": "This is one small glass. Its step scatters from glass to glass by 0.6 to 1.2 V, depending on the layer, so only the mean of many is a prediction. A state's shares are as our DFT code divides it among the atoms, and another division would give other shares.", "caution": "Some of these results are doubtful; see the notes after them.", "zero_of_the_shifts": "The blank only adds HfO₂ to HfO₂, which should shift nothing, yet its vacuum step lies 0.26 ± 0.05 V from that of the stack with no layer, for an unknown cause. So the zero of these shifts is unsure by about that much, and those from the blank were mostly more negative than the measured ones.", "threshold_shift_of_all_cells_V": {"mean": -1.04, "standard_error": 0.076, "cells": 128, "mean_from_the_stack_with_no_layer": -0.775}, "r2SCAN": {"vacuum_step_hafnia_less_silica_eV": -0.494, "slab_gap_eV": 4.108, "highest_filled_state_shares": {"Si": 0.0, "O": 0.94, "Hf": 0.05, "Nd": 0.0, "Ba": 0.0}, "lowest_empty_state_shares": {"Si": 0.01, "O": 0.41, "Hf": 0.57, "Nd": 0.0, "Ba": 0.01}, "threshold_shift_V": -1.2, "largest_force_left_eV_per_angstrom": 0.103, "dopants": {"Ba": {"effective_coordination_number": 5.39, "oxygen_bond_angstrom": 2.708, "share_of_its_oxygens_on_Si": 0.55, "share_of_its_oxygens_on_Hf": 0.45}, "Nd": {"effective_coordination_number": 5.03, "oxygen_bond_angstrom": 2.346, "share_of_its_oxygens_on_Si": 0.72, "share_of_its_oxygens_on_Hf": 0.28}}, "Si_O_Si_bridges": 42, "oxygens_on_one_Si": 12, "O_O_bonds": 0}, "structure_from_the_learned_potentials": {"cell_angstrom": [10.5, 10.5, 30.0], "elements": "Si O O O O O Si O O O O O Si Si O Si O O O Si O O O Si O Si Si Si O O Si Si O Si Si Si O O O Si Si O Si O O Si O O O O O Si O Si O O O O Si O Si O Si O O O O O O O O O O O O O O O Hf Hf O O O O O Hf Hf Hf Hf O O O O O O O Hf O Hf Hf O Hf O Hf Hf O O O O O Hf O O O O O O Hf O O O Hf O O Hf Hf O Hf O O Hf O Hf Hf O Hf O O O O O O Hf Hf Nd Ba O O O Ba O Ba Ba O Nd O O O O O Nd Nd", "tags": "110111110011111110000100100001110110001000001000001010101010001011100111111222121221212111212211212222212221112112122112121111122212212211122211111111111111111111", "positions_angstrom": [[9.573, 2.418, 11.6], [3.061, 6.387, 12.988], [5.498, 1.942, 8.018], [4.914, 9.757, 11.576], [6.971, 4.744, 11.638], [3.52, 7.817, 10.267], [2.441, 6.79, 9.644], [1.614, 2.59, 14.864], [8.62, 5.064, 6.918], [3.021, 6.167, 8.224], [3.159, 4.021, 11.69], [9.086, 6.502, 11.842], [4.953, 8.342, 10.875], [6.186, 3.969, 12.816], [1.05, 4.848, 13.276], [7.102, 2.167, 15.16], [5.395, 7.224, 12.002], [2.45, 4.68, 6.015], [6.457, 4.384, 8.247], [3.416, 8.642, 6.479], [3.221, 0.674, 7.658], [8.25, 5.739, 9.496], [1.993, 8.897, 7.275], [6.089, 3.212, 7.195], [6.733, 0.684, 14.574], [8.752, 9.887, 7.54], [2.376, 6.126, 6.709], [6.188, 8.374, 8.03], [5.011, 3.895, 6.192], [3.846, 1.824, 10.168], [2.169, 5.198, 12.236], [3.733, 2.523, 11.648], [9.232, 0.253, 6.24], [8.412, 5.271, 11.049], [9.078, 7.286, 13.337], [0.744, 7.982, 7.801], [3.233, 3.182, 8.01], [9.786, 8.64, 7.712], [1.094, 7.698, 9.347], [7.53, 5.58, 8.034], [8.826, 3.444, 6.819], [0.48, 1.343, 7.858], [0.002, 1.269, 6.298], [3.533, 9.895, 5.448], [1.807, 5.849, 10.774], [3.462, 3.5, 6.411], [7.404, 2.807, 6.348], [4.726, 8.61, 7.412], [8.807, 0.345, 8.859], [3.287, 2.171, 5.504], [8.6, 2.242, 15.757], [3.953, 1.818, 8.559], [8.21, 1.616, 11.693], [2.821, 0.724, 6.051], [7.213, 3.337, 13.906], [9.991, 2.781, 5.891], [5.256, 5.084, 13.603], [9.069, 2.975, 8.361], [4.658, 6.619, 13.331], [6.768, 6.92, 7.612], [9.789, 1.638, 8.918], [0.836, 6.633, 6.871], [1.425, 1.65, 13.581], [7.237, 9.408, 7.366], [2.726, 1.634, 12.547], [10.455, 1.778, 10.364], [9.4, 3.996, 11.274], [3.229, 7.18, 5.798], [1.272, 0.677, 5.537], [8.274, 6.303, 14.317], [5.774, 2.582, 15.998], [6.062, 8.4, 9.651], [1.311, 6.693, 19.145], [9.7, 5.344, 20.679], [8.381, 4.973, 16.739], [10.2, 5.374, 24.502], [2.143, 5.38, 24.542], [7.712, 3.632, 22.734], [2.633, 1.883, 19.226], [0.995, 0.125, 24.122], [9.175, 0.124, 18.763], [10.238, 3.624, 22.545], [2.145, 8.874, 24.542], [6.293, 5.525, 20.345], [4.945, 5.386, 24.483], [10.487, 0.096, 20.385], [3.576, 8.879, 23.007], [10.475, 3.429, 20.471], [2.876, 5.402, 18.875], [3.851, 8.906, 20.901], [4.947, 1.886, 24.485], [3.909, 0.026, 18.901], [10.237, 7.126, 22.546], [4.986, 7.131, 22.525], [1.16, 1.793, 20.717], [6.667, 3.432, 18.758], [8.828, 5.382, 23.03], [3.918, 1.827, 20.836], [8.828, 1.882, 23.029], [0.996, 7.127, 24.124], [7.714, 7.134, 22.734], [6.236, 0.134, 24.117], [4.945, 8.884, 24.481], [2.569, 8.894, 19.05], [0.997, 3.626, 24.124], [2.457, 0.126, 22.724], [4.985, 3.629, 22.529], [3.994, 3.582, 18.81], [9.429, 3.335, 18.748], [4.004, 7.242, 18.835], [6.238, 3.633, 24.116], [6.614, 0.299, 18.726], [6.381, 8.756, 20.287], [7.385, 5.384, 24.546], [1.374, 0.162, 18.876], [2.46, 3.629, 22.727], [10.201, 8.882, 24.501], [7.83, 9.008, 18.889], [0.131, 7.49, 13.872], [2.147, 1.876, 24.541], [9.105, 7.239, 18.752], [6.238, 7.134, 24.114], [3.725, 5.416, 20.812], [6.885, 8.427, 17.318], [5.162, 7.113, 20.48], [9.676, 5.306, 18.029], [1.121, 8.862, 20.544], [3.577, 1.879, 23.01], [7.388, 1.885, 24.552], [7.71, 0.136, 22.735], [5.411, 3.682, 20.294], [7.385, 8.885, 24.547], [3.576, 5.381, 23.009], [5.262, 0.126, 20.399], [2.457, 7.129, 22.722], [8.828, 8.885, 23.028], [9.072, 8.923, 20.846], [2.623, 1.779, 17.232], [1.497, 3.889, 19.22], [4.984, 0.132, 22.528], [10.205, 1.876, 24.498], [10.236, 0.122, 22.542], [10.323, 7.285, 20.424], [7.793, 1.935, 19.191], [3.57, 3.305, 16.044], [0.789, 9.106, 12.019], [4.642, 7.473, 14.677], [2.254, 8.69, 17.055], [8.582, 8.781, 12.902], [0.373, 0.622, 16.488], [0.03, 2.228, 12.888], [6.258, 6.145, 16.413], [5.122, 10.083, 16.514], [9.095, 1.844, 20.865], [1.958, 7.008, 15.547], [5.244, 2.704, 12.29], [0.468, 5.416, 16.54], [3.285, 5.46, 16.864], [1.175, 0.112, 13.967], [6.442, 1.863, 20.735], [6.995, 10.393, 12.48], [9.657, 4.354, 14.77]]}, "structure_after_r2SCAN": {"cell_angstrom": [10.5, 10.5, 30.0], "elements": "Si O O O O O Si O O O O O Si Si O Si O O O Si O O O Si O Si Si Si O O Si Si O Si Si Si O O O Si Si O Si O O Si O O O O O Si O Si O O O O Si O Si O Si O O O O O O O O O O O O O O O Hf Hf O O O O O Hf Hf Hf Hf O O O O O O O Hf O Hf Hf O Hf O Hf Hf O O O O O Hf O O O O O O Hf O O O Hf O O Hf Hf O Hf O O Hf O Hf Hf O Hf O O O O O O Hf Hf Nd Ba O O O Ba O Ba Ba O Nd O O O O O Nd Nd", "tags": "110111110011111110000100100001110110001000001000001010101010001011100111111222121221212111212211212222212221112112122112121111122212212211122211111111111111111111", "positions_angstrom": [[9.63, 2.365, 11.548], [3.257, 6.335, 13.02], [5.498, 1.942, 8.018], [5.031, 9.687, 11.652], [7.054, 4.73, 11.495], [3.57, 7.867, 10.222], [2.488, 6.818, 9.65], [1.525, 2.383, 14.902], [8.62, 5.064, 6.918], [3.021, 6.167, 8.224], [3.323, 4.079, 11.52], [9.227, 6.477, 11.751], [5.014, 8.319, 10.867], [6.358, 3.905, 12.689], [1.317, 4.757, 13.323], [7.222, 2.086, 14.948], [5.49, 7.104, 11.853], [2.45, 4.68, 6.015], [6.457, 4.384, 8.247], [3.416, 8.642, 6.479], [3.221, 0.674, 7.658], [8.327, 5.755, 9.44], [1.993, 8.897, 7.275], [6.089, 3.212, 7.195], [6.696, 0.622, 14.424], [8.752, 9.887, 7.54], [2.376, 6.126, 6.709], [6.188, 8.374, 8.03], [5.011, 3.895, 6.192], [3.832, 1.774, 10.162], [2.349, 5.186, 12.222], [3.848, 2.56, 11.604], [9.232, 0.253, 6.24], [8.511, 5.254, 10.98], [9.173, 7.097, 13.337], [0.744, 7.982, 7.801], [3.233, 3.182, 8.01], [9.786, 8.64, 7.712], [1.117, 7.688, 9.338], [7.53, 5.58, 8.034], [8.826, 3.444, 6.819], [0.48, 1.343, 7.858], [0.002, 1.269, 6.298], [3.533, 9.895, 5.448], [1.875, 5.939, 10.844], [3.462, 3.5, 6.411], [7.404, 2.807, 6.348], [4.726, 8.61, 7.412], [8.807, 0.345, 8.859], [3.287, 2.171, 5.504], [8.724, 1.987, 15.514], [3.953, 1.818, 8.559], [8.349, 1.439, 11.627], [2.821, 0.724, 6.051], [7.459, 3.207, 13.656], [9.991, 2.781, 5.891], [5.436, 4.992, 13.505], [9.069, 2.975, 8.361], [4.884, 6.541, 13.259], [6.768, 6.92, 7.612], [9.789, 1.638, 8.918], [0.836, 6.633, 6.871], [1.465, 1.615, 13.498], [7.237, 9.408, 7.366], [2.882, 1.817, 12.659], [10.54, 1.769, 10.318], [9.443, 3.938, 11.205], [3.229, 7.18, 5.798], [1.272, 0.677, 5.537], [8.447, 5.958, 14.181], [5.954, 2.756, 15.686], [6.104, 8.445, 9.637], [1.713, 6.278, 18.92], [10.057, 4.885, 20.326], [8.522, 4.579, 16.584], [10.601, 4.912, 24.193], [2.544, 4.918, 24.232], [8.112, 3.17, 22.424], [3.011, 1.411, 18.905], [1.396, -0.337, 23.813], [9.54, -0.321, 18.453], [10.638, 3.162, 22.235], [2.545, 8.412, 24.232], [6.659, 5.068, 19.983], [5.345, 4.924, 24.174], [10.85, -0.349, 20.089], [3.976, 8.417, 22.698], [10.857, 2.959, 20.157], [3.214, 4.961, 18.593], [4.221, 8.421, 20.599], [5.347, 1.424, 24.176], [4.27, -0.47, 18.622], [10.638, 6.664, 22.236], [5.387, 6.669, 22.215], [1.547, 1.337, 20.41], [7.024, 2.944, 18.456], [9.229, 4.92, 22.72], [4.305, 1.385, 20.499], [9.228, 1.42, 22.72], [1.396, 6.665, 23.814], [8.114, 6.672, 22.424], [6.637, -0.328, 23.807], [5.346, 8.422, 24.172], [2.906, 8.416, 18.775], [1.397, 3.164, 23.814], [2.858, -0.336, 22.414], [5.386, 3.167, 22.219], [4.344, 3.154, 18.448], [9.789, 2.845, 18.453], [4.394, 6.775, 18.5], [6.638, 3.171, 23.807], [6.962, -0.152, 18.436], [6.748, 8.289, 19.983], [7.786, 4.922, 24.237], [1.742, -0.295, 18.598], [2.86, 3.167, 22.417], [10.601, 8.42, 24.192], [8.18, 8.569, 18.575], [0.217, 7.384, 13.842], [2.547, 1.414, 24.232], [9.463, 6.841, 18.492], [6.638, 6.672, 23.804], [4.106, 4.96, 20.507], [7.247, 7.984, 17.025], [5.532, 6.653, 20.166], [9.833, 4.872, 17.848], [1.485, 8.426, 20.274], [3.977, 1.417, 22.7], [7.788, 1.423, 24.242], [8.11, -0.326, 22.426], [5.769, 3.216, 19.958], [7.785, 8.423, 24.238], [3.976, 4.919, 22.7], [5.641, -0.339, 20.093], [2.857, 6.667, 22.413], [9.228, 8.423, 22.718], [9.446, 8.49, 20.56], [3.051, 1.206, 16.909], [1.875, 3.417, 18.915], [5.385, -0.33, 22.219], [10.605, 1.414, 24.188], [10.636, -0.34, 22.233], [10.69, 6.854, 20.14], [8.157, 1.462, 18.911], [3.697, 2.937, 15.802], [0.665, 8.934, 11.875], [5.03, 7.411, 14.566], [2.499, 8.246, 16.796], [8.555, 8.584, 13.009], [0.67, 0.124, 16.267], [0.111, 2.293, 12.824], [6.366, 5.681, 16.261], [5.356, 9.565, 16.228], [9.484, 1.384, 20.57], [2.025, 6.57, 15.354], [5.385, 2.682, 12.148], [0.592, 5.073, 16.351], [3.437, 5.056, 16.553], [1.236, 0.042, 13.627], [6.822, 1.406, 20.455], [7.12, 10.244, 12.456], [9.808, 4.014, 14.673]]}, "notes_on_the_results": {"known_limit": "Where our DFT code holds a lanthanide's 4f shell in the core, it uses pslibrary's PAW files with an added f projector. That projector was set by agreement with VASP, so a repeat in VASP isn't wholly independent. "}, "run_times": ["melt and quench of 2 cells with the learned potential PET-MAD, 64 runs (162 atoms): 2,136 to 4,537 s each on 4 vCPUs (AMD EPYC, Intel Xeon).", "r²SCAN relaxation in our DFT code, 128 runs (162 atoms): 134 to 1,223 s each on 16 vCPUs (AMD EPYC, Intel Xeon).", "HSE06 single point in our DFT code, 4 runs (162 atoms): 414 to 756 s each on 16 vCPUs (AMD EPYC, Intel Xeon)."]}